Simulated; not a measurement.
{"formula": "Y6Ru5Ga", "space_group": "Immm", "property": "relaxed structure and formation energy", "method": {"name": "r²SCAN", "program": "dft", "known_error": "On alloys and other crystals with few anions or none in our tests, it missed measured formation enthalpies by 0.05 eV per atom and volumes by 1.5% on average. Its competing phases and elements may have used any of our builds. Put on one zero, their energies agreed within 0.13 meV per atom in nine of ten, but about one magnetic run in fifty ended in another state."}, "notes": ["A learned potential took the relaxation's first steps, and DFT finished it. No distortion of lower symmetry was looked for, except any that an order of spins or orbitals brings, so the crystal may be unstable against one.", "The hull is built from a list of measured and predicted phases of these elements, in the same method. Most of those were relaxed by a learned potential and then loosely by DFT, which in a few left the potential's cell as it was.", "In our tests the cohesive energies of 22 transition metals missed by 0.4 eV per atom on average, and a compound carries its elements' errors in proportion.", "The states at the Fermi level are averaged over about 0.1 eV.", "A label such as Y1 counts that element's sites, in the structure's order.", "The formation energy is relative to hcp Y (ferromagnetic in r²SCAN, unlike the real metal; the moments lower that metal by about 40 meV per Y atom), hcp Ru and α-Ga.", "Our list of phases has no other structure of this formula, so none was compared."], "structure": {"cell": {"a": 4.83, "b": 6.871, "c": 14.483}, "sites": [["Y", "4g", 0, 0.2386, 0], ["Y", "8l", 0, 0.2553, 0.3293], ["Ru", "2b", 0, 0.5, 0.5], ["Ru", "4i", 0, 0, 0.1668], ["Ru", "4j", 0.5, 0, 0.336], ["Ga", "2c", 0.5, 0.5, 0]], "relaxed_in": "r²SCAN", "before_relaxation": {"source": "a guess, made by putting other elements into another crystal's structure, and relaxing or resizing it with learned potentials", "space_group": "Immm", "cell": {"a": 4.817, "b": 6.892, "c": 14.449}, "sites": [["Y", "4g", 0, 0.2384, 0], ["Y", "8l", 0, 0.2556, 0.3294], ["Ru", "2b", 0, 0.5, 0.5], ["Ru", "4i", 0, 0, 0.1672], ["Ru", "4j", 0.5, 0, 0.3399], ["Ga", "2c", 0.5, 0.5, 0]]}}, "values": {"formation_energy_eV_per_atom": -0.388, "energy_above_hull_meV_per_atom": 22, "cohesive_energy_eV_per_atom": 5.31, "band_gap_eV": 0.0, "states_at_fermi_level_per_eV_per_atom": 0.34, "unenhanced_sommerfeld_coefficient_mJ_per_K2_per_mol_of_atoms": 0.79, "density_g_per_cm3": 7.66, "volume_Å3_per_atom": 20.03, "magnetic_order": "none", "dimensions_of_bonding": 3, "is_polar": false, "nearest_neighbours_Å": {"Y–Ru": 2.92, "Y–Ga": 3.01}, "neighbours": {"Y1": "6 Ru (4 at 2.92 and 2 at 2.98 Å), 2 Ga at 3.01 Å and 6 Y (1 at 3.28, 4 at 3.46 and 1 at 3.59 Å)", "Y2": "7 Ru (1 at 2.93, 3 at 2.94 and 3 at 2.99 Å), 1 Ga at 3.03 Å and 6 Y at 3.33 to 3.51 Å", "Ru1": "8 Y (4 at 2.92 and 4 at 2.99 Å), 4 Ru at 3.42 Å and 2 Ga at 3.44 Å", "Ru2": "8 Y (2 at 2.92 and 6 at 2.94 Å) and 6 Ru (2 at 3.42 and 4 at 3.44 Å)", "Ru3": "8 Y (2 at 2.93, 2 at 2.98 and 4 at 2.99 Å), 2 Ga at 3.39 Å and 4 Ru at 3.44 Å", "Ga": "8 Y (4 at 3.01 and 4 at 3.03 Å) and 6 Ru (4 at 3.39 and 2 at 3.44 Å)"}, "lowest_mixture_of_other_formulas": [{"formula": "Y5Ru3Ga2", "space_group": "I2_13", "share_of_atoms": 0.417, "formation_energy_eV_per_atom": -0.531, "structure_is_by_analogy": true}, {"formula": "Y3Ru2", "space_group": "I4/mmm", "share_of_atoms": 0.365, "formation_energy_eV_per_atom": -0.331, "structure_is_by_analogy": true}, {"formula": "YRu2", "space_group": "P6_3/mmc", "share_of_atoms": 0.219, "formation_energy_eV_per_atom": -0.314, "structure_is_from": "the Materials Project"}], "energy_above_that_mixture_meV_per_atom": 22}, "notes_on_the_results": {"notes": ["The relaxed crystal is itself among the listed phases, one built by analogy with a form of Sc₆Ru₅Ga.", "No lower state came from starting with parallel spins."]}, "run_times": {"relaxation_and_ground_state": ["The learned potential PET-MAD, first guess at the structure, which DFT may not use (12 atoms): 10 s on 4 vCPUs (Intel Xeon).", "r²SCAN single point, 4 runs (12 atoms): from 10 s (135 k-points, light settings) to 23 s (135 k-points, spin-polarised, light settings) on 4 vCPUs (AMD EPYC), summing to 74 s.", "r²SCAN single point (12 atoms, 432 k-points): 9 s on 16 vCPUs (AMD EPYC).", "r²SCAN relaxation (12 atoms, 160 k-points, 5 steps): 11 s on 16 vCPUs (AMD EPYC).", "r²SCAN single point with band energies (12 atoms, 192 k-points, bands at 175 k-points): 15 s on 16 vCPUs (AMD EPYC).", "Together these used 15 vCPU-minutes."]}}